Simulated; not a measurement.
{"formula": "Ca2EuSbBr3", "space_group": "P4/mmm", "property": "refractive index and optical absorption", "method": {"name": "r²SCAN+rVV10 by independent particles, moved to HSE06's gap, without excitons, local fields, phonons or spin–orbit coupling", "program": "dft", "known_error": "In our test on PbTe, whose gap spin–orbit coupling nearly closes, this method falsely made it a solar cell of 28% efficiency."}, "notes": ["Spin–orbit coupling, which is left out, may change the gap and this spectrum.", "The onsets share the error of HSE06's gap. In our tests on three rock-salt chalcogenides of divalent europium, HSE06's gap was 1 to 1.5 eV narrower than the measured one, and we have no test on its other compounds.", "The remaining notes are on the crystal's structure and ground state.", "r²SCAN can make the volume of a compound of divalent Eu 5% too small.", "r²SCAN puts europium's filled 4f states too high, so the real gap may be much wider than r²SCAN's.", "The ground state's two gaps alone don't show whether spin–orbit coupling has inverted the bands.", "With spin–orbit coupling a gap in r²SCAN+rVV10 is usually too narrow, unless the bands are inverted, so it needn't be nearer the real one than the gap without.", "r²SCAN+rVV10 can choose the wrong magnetic order, or give one to a crystal that really has none."], "caution": "Some of these results are doubtful; see the notes after them.", "values": {"refractive_index_at_long_wavelengths": 2.2, "electronic_permittivity": 4.84, "refractive_index_at_589_nm": 2.12, "refractive_index_at_589_nm_by_polarisation": {"across c": 2.11, "along c": 2.14}, "birefringence_at_long_wavelengths": 0.064, "birefringence_at_589_nm": 0.027, "abbe_number": null, "onset_of_direct_absorption_at_1_per_μm_eV": 1.64, "onset_above_band_gap_eV": 0.01, "onset_of_direct_absorption_at_10_per_μm_eV": 1.93, "direct_absorption_at_589_nm_per_μm": 8.6, "efficiency_of_an_ideal_solar_cell_0.5_μm_thick_by_direct_absorption_percent": 29.5}, "structure": {"cell": {"a": 6.101, "c": 6.229}, "sites": [["Ca", "2e", 0, 0.5, 0.5], ["Eu", "1a", 0, 0, 0], ["Sb", "1b", 0, 0, 0.5], ["Br", "1d", 0.5, 0.5, 0.5], ["Br", "2f", 0, 0.5, 0]], "relaxed_in": "r²SCAN+rVV10", "starting_structure": "a calculated one from the Open Quantum Materials Database"}, "ground_state": {"method": "r²SCAN+rVV10", "program": "dft", "energy_above_hull_meV_per_atom": 21, "magnetic_order": "antiferromagnetic"}, "notes_on_the_results": {"notes": ["Spin–orbit coupling takes much of r²SCAN+rVV10's gap, so this spectrum, which lacks it, may be far from the real one.", "Every transition is moved up by 1.22 eV, which makes the least direct gap 1.63 eV, as in HSE06. That is also its band gap.", "The transition across r²SCAN+rVV10's least direct gap is weak: its Kane energy 2|p|²/m is 0.33 eV, as a mean over polarisations (0.50 across c and 0.00 along c). That is summed over the 2 transitions within about 0.03 eV of the lowest. The first transition at that point whose mean Kane energy is 1 eV or more lies 1.11 eV higher.", "The polarisations' onsets lie close together: their spread, from where one reaches 1 per μm to where all do, is 0.05 eV.", "Up to 9 eV, the mean ε₂, smoothed by 0.1 eV, has peaks of 2.2 at 1.9 eV, 4.3 at 6.1 eV, 4.0 at 6.9 eV and 4.4 at 7.8 eV.", "Light of 589 nm lies above the direct gap, so the index there is the real part of a complex one, which we haven't tested and which can change fast with the wavelength. The mean index doesn't rise from 656 nm to 486, where it is 2.45 and 2.16, so it has no Abbe number.", "Sunlight (AM1.5G) offers 24.6 mA/cm² above the band gap of 1.63 eV, of which a film 500 nm thick on a mirror, with no reflection at its front, absorbs 24.1. With only the radiative loss of a perfect absorber with that gap, a film's efficiency would be 29.5%. That is as uncertain as the absorption near the edge.", "The shift exceeds the gap that it corrects, so the strength of the absorption near the edge is uncertain. Where that absorption is strong, the index is uncertain too, even at long wavelengths. In a magnet one shift for all transitions is crude, and those within an ion's own shell, which colour many such crystals, are missing. If p, d or f levels of Sb form a band edge, spin–orbit coupling mixes them, which can brighten a weak or forbidden transition, though not one that parity forbids. r²SCAN+rVV10 misplaces the f levels of Eu, so the transitions from or to them are unreliable."]}, "run_times": {"this_property": ["HSE06 single point with band energies (14 atoms, 16 k-points, bands at 3 k-points, spin-polarised): 40 s on 16 vCPUs (Intel Xeon).", "r²SCAN+rVV10 single point with independent-particle optics (14 atoms, 100 k-points, 50-point k-mesh for the optics, 197 bands, k·p interpolation between the k-points, spin-polarised): 3.7 min on 16 vCPUs (Intel Xeon).", "r²SCAN+rVV10 single point with independent-particle optics (14 atoms, 100 k-points, 1 k-point for the optics, 63 empty bands, spin-polarised): 39 s on 16 vCPUs (Intel Xeon).", "Together these used 80 vCPU-minutes."]}}